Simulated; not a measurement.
{"formula": "C16H16N6O8", "space_group": "C2", "property": "effective masses", "method": {"name": "r²SCAN+rVV10 without spin–orbit coupling or phonons, as the bare bands' conductivity masses, averaged over each edge's carriers at 300 K", "program": "The DFT code and BoltzTraP2 26.3.1", "known_error": "We have no test on crystals of molecules, whose masses depend strongly on the functional, and whose real carriers often hop as small polarons."}, "notes": ["A carrier's mass is the harmonic mean over directions.", "The distance to the next band is the least at one k-point, among the states within 0.1 eV of the edge.", "Values are capped at 50 mₑ. A heavier mass is only rough, and the interpolation's noise can make it far too light.", "Coordinates of k are in the reciprocal axes of the conventional cell.", "The remaining notes are on the crystal's structure and ground state.", "In a crystal of molecules, the gap in r²SCAN+rVV10 was typically 35 to 45% narrower than by G₀W₀ in our tests."], "structure": {"cell": {"a": 12.465, "b": 7.516, "c": 10.092, "beta": 114.06}, "sites": [["C", "4c", 0.0164, 0, 0.1943], ["C", "4c", 0.046, 0.9823, 0.9667], ["C", "4c", 0.1021, 0.9304, 0.4269], ["C", "4c", 0.1041, 0.1158, 0.4138], ["C", "4c", 0.1496, 0.8472, 0.5615], ["C", "4c", 0.1521, 0.2261, 0.5343], ["C", "4c", 0.2011, 0.9567, 0.6815], ["C", "4c", 0.2022, 0.1427, 0.6683], ["H", "4c", 0.0256, 0.7332, 0.2575], ["H", "4c", 0.0324, 0.2794, 0.2243], ["H", "4c", 0.1025, 0.0994, 0.0071], ["H", "4c", 0.1466, 0.7045, 0.5734], ["H", "4c", 0.1514, 0.3694, 0.5233], ["H", "4c", 0.19, 0.8467, 0.0133], ["H", "4c", 0.2405, 0.8973, 0.7885], ["H", "4c", 0.2443, 0.2221, 0.7653], ["O", "4c", 0.0119, 0.5042, 0.7774], ["O", "4c", 0.1093, 0.8232, 0.0031], ["O", "4c", 0.1605, 0.3719, 0.9438], ["O", "4c", 0.1901, 0.5831, 0.8158], ["N", "4c", 0.047, 0.8645, 0.2872], ["N", "4c", 0.0509, 0.1526, 0.267], ["N", "4c", 0.1224, 0.4884, 0.8461]], "relaxed_in": "r²SCAN+rVV10", "starting_structure": "a measured one from the Crystallography Open Database"}, "values": {"electron_mass_mₑ": 2.0, "electron_masses_by_direction_mₑ": {"at 2° from the normal to the ab plane": 0.95, "at 2° from a": 4.2, "along b": 4.5}, "electron_density_of_states_mass_mₑ": 2.4, "effective_density_of_conduction_states_at_300_K_per_cm3": 9.3e+19, "conduction_bottom_at": "zone-boundary point k = (1, 0, 0)", "distance_to_the_next_conduction_band_eV": 0.27, "hole_mass_mₑ": 2.9, "hole_masses_by_direction_mₑ": {"along a": 1.7, "along b": 2.4, "normal to the ab plane": "over 50"}, "hole_density_of_states_mass_mₑ": 3.7, "effective_density_of_valence_states_at_300_K_per_cm3": 1.8e+20, "valence_top_at": "zone-boundary point k = (1, 0, −0.5)", "distance_to_the_next_valence_band_eV": 0.15}, "ground_state": {"method": "r²SCAN+rVV10", "program": "dft", "energy_above_hull_meV_per_atom": 350, "magnetic_order": "none"}, "notes_on_the_results": {"notes": ["The valence band comes within 0.02 eV of its top at the zone-boundary point k = (1, 0, 0) too.", "Holes, whose edge lies at the zone-boundary point k = (1, 0, −0.5): 1.68 mₑ along a, 2.37 along b and 72 normal to the ab plane, with a harmonic mean of 2.91. Their band comes within 0.02 eV of that edge at the zone-boundary point k = (1, 0, 0), where the gap counts as direct. Their density-of-states mass, with all bands and valleys, is 3.74 mₑ. At the edge's own wavevector, the next band lies 0.24 eV lower. Among the states within 0.1 eV of the edge, that vertical distance falls to about 0.15 eV.", "The remaining notes are on the crystal's structure and ground state.", "Its volume ends 7% smaller than in the measured structure from which it began. The calculation leaves out thermal and zero-point expansion."]}, "run_times": {"this_property": ["r²SCAN+rVV10 single point with band energies, 5 runs (46 atoms, 24 k-points): from 16 s (bands at 46 k-points) to 67 s (bands at 320 k-points) on 16 vCPUs, summing to 3.9 min.", "BoltzTraP2, band interpolation and Boltzmann transport (46 atoms, 8 bands, 565 irreducible k-points): 8 s on 4 vCPUs (AMD EPYC).", "Together these used 62 vCPU-minutes."]}}